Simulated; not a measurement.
{"title": "SiH₂Br₂(g) → SiH₂Br* + Br*, at two neighbouring rebonded atoms at a step's foot (bare Si and bare Si) on otherwise H-covered Si(001)-2×1 with rebonded SB steps", "sort": "dissociative adsorption", "process": "epitaxy on Si from the vapour, or its doping, pretreatment or contamination", "equation": "SiH₂Br₂(g) → SiH₂Br* + Br*", "surface": "H-covered Si(001)-2×1 with rebonded SB steps: a strip of the top layer, three dimers long, that repeats every eight surface spacings. The steps cross its dimer rows, and the lower terrace's first atoms are bonded to their edges. Each dangling bond bears H, except at the reacting site. The site is two neighbouring rebonded atoms at a step's foot (Si and Si), which are bare. What it costs to uncover a site isn't counted. In the equation, * marks a group on the surface.", "molecules": ["dibromosilane"], "series": [{"series": "dissociative adsorption, as the face changes (reaction: SiH₂Br₂(g) → SiH₂Br* + Br*; crystal: Si; cover of the other sites: H)", "what_changes": "the face", "here": "(001)-2×1 with rebonded SB steps, at two neighbouring rebonded atoms at a step's foot (bare Si and bare Si)"}, {"series": "dissociative adsorption, as the reaction changes (crystal: Si; face: (001)-2×1 with rebonded SB steps; cover of the other sites: H; at two neighbouring rebonded atoms at a step's foot (bare Si and bare Si))", "what_changes": "the reaction", "here": "SiH₂Br₂(g) → SiH₂Br* + Br*"}], "method": {"slab": "The slab has 7 atomic layers, and was built at the bulk's r²SCAN+rVV10 lattice constants. Its lowest two layers are held, as is the underside's ending of H. The top's reconstruction and cover were chosen, and weren't tested against others. For this record DFT relaxed all but the 128 held atoms of the slab's 294 (Si₂₀₄H₉₀), in a periodic cell of 15.37 by 30.75 Å at 90° (4.73 nm²) that is 27.5 Å high.", "dft": "Plane-wave PAW DFT in our DFT code, with a cutoff of 510 eV (around which the plane waves fade out), the single k-point (0.25, 0.25), Gaussian smearing of 0.02 eV and a dipole correction. Each gas is one molecule in a box, at the same cutoff. Structures were converged on r²SCAN+rVV10's own forces, to 0.03 eV/Å unless a doubt says otherwise, by our optimiser, in which a learned potential only chooses the next point. Each energy is then a single point with a search for lower electronic states, magnetic ones included. The values in HSE06-D3(BJ), rev-vdW-DF2 and RPBE are such single points on r²SCAN+rVV10's structures, and not those methods' own minima or saddles. RPBE has no dispersion term, so can put a state that dispersion binds, as it does a large adsorbed molecule, far too high.", "search": "Paths were searched with the potential PET-MAD (PET-MAD-S 1.6, learned from r²SCAN without spin), with D3(BJ) added. From 2 choices of reacting atoms it relaxed 312 poses with the bonds half made, tried to climb from 30 of them to saddles, and drove the bonds from 30 other starts, and found 30 paths, repeats included. 5 of the lowest paths were then tried in DFT. The record gives one that runs downhill from the gas if there is one, and otherwise the lowest, preferring those without side reactions. Each saddle has a negative curvature in DFT, and was followed down on both sides. A lower path, or another reaction altogether, may exist. Any barrier between the gas and the path's start wasn't searched for in DFT.", "zero_point_terms": "They are harmonic, from the vibrations of 12 atoms at and around the reacting bonds, with all the others held. Each is for r²SCAN+rVV10's own states, and needn't suit a method whose value is between others."}, "known_errors": ["This sort of step missed our check against measurements. Against 3 measured activation energies of hydrides' and HCl's sticking on Si(001) and Ge(001), with zero-point terms added and the lowest of our mechanisms for each, r²SCAN+rVV10 was off by 0.33 eV on average (98% of their mean size), and too low in each. On the same structures the error was 0.26 eV (77%) in HSE06-D3(BJ), 0.21 eV (62%) in rev-vdW-DF2, 0.19 eV (57%) in RPBE. An apparent activation energy of sticking is only a rough measure of the saddle's energy from the gas.", "In 94 random steps of this kind, a second search with two to four times the tries found a path more than 0.1 eV lower, or one with no barrier, in 6, where barriers averaged 1.0 eV. Six slower ones hadn't ended, and neither search can find a mechanism that wasn't among its routes.", "On our structures, mostly of non-metals, VASP's single points repeated 133 of r²SCAN+rVV10's barriers to 0.008 eV on average (1% of their mean size), and 159 reaction energies to 0.012 eV (1%). A finer k-mesh moved such values by under 0.01 eV on average (under 1%), and by 0.17 eV at most.", "Energies are electronic ones, extrapolated to no smearing, with no zero-point, thermal or entropy terms and no spin–orbit coupling. They hold for this slab and coverage, and the slab's size wasn't varied for this case."], "doubts": ["Some of these results are doubtful; see the notes after them."], "reacting_bonds": {"site_and_mechanism": "SiH₂Br goes to a surface Si atom and Br to the other", "bonds_to_form": ["Si295–Si24", "Br296–Si23"], "bonds_to_break": ["Si295–Br296"]}, "outcome": "One saddle was found on the path.", "values": [{"quantity": "barrier", "definition": "The energy of the saddle less that of the path's start.", "eV": {"r²SCAN+rVV10": 0.01, "HSE06-D3(BJ)": -0.01, "rev-vdW-DF2": 0.03, "RPBE": 0.02}, "agreement": "The slab's 3 methods with dispersion lie on both sides of zero, and span 0.04 eV.", "zero_point_term_to_add_eV": {"r²SCAN+rVV10": -0.01}}, {"quantity": "saddle's energy from the gas", "definition": "The energy of the saddle less that of the reactants apart. It's negative where the saddle lies below the gas's level.", "eV": {"r²SCAN+rVV10": -0.38, "HSE06-D3(BJ)": -0.64, "rev-vdW-DF2": -0.59, "RPBE": 0.1}, "agreement": "The slab's 3 methods with dispersion agree on the sign, and span 0.26 eV, or 68% of r²SCAN+rVV10's value. RPBE, without dispersion, has the opposite sign to r²SCAN+rVV10.", "zero_point_term_to_add_eV": {"r²SCAN+rVV10": -0.01}}, {"quantity": "reverse barrier", "definition": "The energy of the saddle less that of the path's end.", "eV": {"r²SCAN+rVV10": 2.31, "HSE06-D3(BJ)": 2.32, "rev-vdW-DF2": 2.13, "RPBE": 2.1}, "agreement": "The slab's 3 methods with dispersion span 0.19 eV, or 8% of r²SCAN+rVV10's value.", "zero_point_term_to_add_eV": {"r²SCAN+rVV10": -0.04}}, {"quantity": "largest rise", "definition": "Each method's own largest rise from one state to a later one, between the reactants and the products, among the states that it calculated. In r²SCAN+rVV10 it's from the path's start to the saddle.", "eV": {"r²SCAN+rVV10": 0.01, "HSE06-D3(BJ)": 0.0, "rev-vdW-DF2": 0.03, "RPBE": 0.1}, "agreement": "The slab's 3 methods with dispersion span 0.03 eV.", "zero_point_term_to_add_eV": {"r²SCAN+rVV10": -0.01}}, {"quantity": "adsorption energy", "definition": "The energy of the path's start less that of the reactants apart. It's negative where the gas binds. In that state Si23–Br296 formed already, though none of the step's bonds has parted. Only places near the reacting sites were searched.", "eV": {"r²SCAN+rVV10": -0.39, "HSE06-D3(BJ)": -0.64, "rev-vdW-DF2": -0.62, "RPBE": 0.08}, "agreement": "The slab's 3 methods with dispersion agree on the sign, and span 0.25 eV, or 64% of r²SCAN+rVV10's value. RPBE, without dispersion, has the opposite sign to r²SCAN+rVV10.", "zero_point_term_to_add_eV": {"r²SCAN+rVV10": 0.0}}, {"quantity": "reaction energy", "definition": "The energy of the path's end less that of the reactants apart. It's negative where the step releases energy. The product is the minimum in which this path ends, and may not be the lowest.", "eV": {"r²SCAN+rVV10": -2.69, "HSE06-D3(BJ)": -2.96, "rev-vdW-DF2": -2.71, "RPBE": -2.0}, "agreement": "The slab's 3 methods with dispersion agree on the sign, and span 0.27 eV, or 10% of r²SCAN+rVV10's value. RPBE, without dispersion, has the same sign as r²SCAN+rVV10.", "zero_point_term_to_add_eV": {"r²SCAN+rVV10": 0.02}}], "rate_constants": {"about": "log₁₀ of rates in s⁻¹ over one saddle at one site, by harmonic transition-state theory. Each takes its method's energies, and r²SCAN+rVV10's quantum vibrations of the atoms that the zero-point terms cover, with those under 50 cm⁻¹ raised to that. The spread is that of the methods with dispersion. It isn't the whole error, since tunnelling, other paths, anharmonic motion and the other atoms' entropy are left out. None is given where a barrier is too low for the theory, or from a molecule that the method binds by under 3kT. They haven't been checked against measurements, and aren't rates of growth or etching.", "tables": [{"of": "From the gas over the saddle. It's for a free site and an ideal gas at 1 Torr, and holds while adsorbed molecules mostly desorb again. None is given where they would mostly fill the site.", "rates": [{"celsius": 400, "log10_per_second": {"r²SCAN+rVV10": 3.1, "HSE06-D3(BJ)": null, "rev-vdW-DF2": null, "RPBE": -0.4}}, {"celsius": 600, "log10_per_second": {"r²SCAN+rVV10": 2.7, "HSE06-D3(BJ)": 4.2, "rev-vdW-DF2": 3.9, "RPBE": -0.1}, "spread_in_decades": 1.5}, {"celsius": 800, "log10_per_second": {"r²SCAN+rVV10": 2.4, "HSE06-D3(BJ)": 3.7, "rev-vdW-DF2": 3.4, "RPBE": 0.2}, "spread_in_decades": 1.3}, {"celsius": 1000, "log10_per_second": {"r²SCAN+rVV10": 2.3, "HSE06-D3(BJ)": 3.4, "rev-vdW-DF2": 3.1, "RPBE": 0.4}, "spread_in_decades": 1.1}]}, {"of": "Backwards from the path's end over the saddle.", "rates": [{"celsius": 400, "log10_per_second": {"r²SCAN+rVV10": -4.6, "HSE06-D3(BJ)": -4.6, "rev-vdW-DF2": -3.2, "RPBE": -3.0}, "spread_in_decades": 1.4}, {"celsius": 600, "log10_per_second": {"r²SCAN+rVV10": -0.6, "HSE06-D3(BJ)": -0.7, "rev-vdW-DF2": 0.4, "RPBE": 0.6}, "spread_in_decades": 1.1}, {"celsius": 800, "log10_per_second": {"r²SCAN+rVV10": 1.8, "HSE06-D3(BJ)": 1.8, "rev-vdW-DF2": 2.7, "RPBE": 2.8}, "spread_in_decades": 0.9}, {"celsius": 1000, "log10_per_second": {"r²SCAN+rVV10": 3.5, "HSE06-D3(BJ)": 3.5, "rev-vdW-DF2": 4.3, "RPBE": 4.4}, "spread_in_decades": 0.8}]}]}, "notes": ["In the potential, 15 of the 30 paths that were found reached the product with no saddle."], "states": {"about": "All of these are r²SCAN+rVV10's, unless a key names another method. An atom's number is its place in the cell, and a bonded neighbour is any atom within about 1.3 times the sum of the covalent radii, which at a saddle can be a mere contact. Energies count from the surface before the step, with any arriving gas far away. An imaginary wavenumber is from DFT's curvature along a direction that the optimiser's model gave, so its size is a lower limit. Stiff vibrations are the harmonic ones above 1300 cm⁻¹, of the atoms around the reacting bonds alone. Bader's charges are left out where their basins were doubtful, and on a slab with covalent bonds between like atoms, where their signs can mislead. Löwdin's are on another scale, and are too positive by the electrons that their orbitals miss, as their mean shows. Atoms' moments are Hirshfeld's. A slab's gap and edges are those of the whole thin slab at its k-points, surface states and underside included, so they aren't the material's own. Those points omit Γ, so they can overstate even the slab's gap, and serve only to compare states. Where a molecule has no bound empty level, its LUMO is a state of its box. The dipole is the whole cell's, and is positive where its positive end is on top.", "in_order": [{"state": "the surface before the step", "is": "a minimum", "bonded_neighbours_Å": {"Si23": "Si55 2.37, Si54 2.38, Si27 2.50", "Si24": "Si55 2.37, Si56 2.38, Si28 2.50"}, "loewdin_charges_e": {"Si23": 0.04, "Si24": 0.04, "mean of all atoms": 0.04}, "moments_muB": {"cell": 0.0, "Si24": 0.59, "Si23": -0.59}, "gap_eV": {"r²SCAN+rVV10": 1.2, "HSE06-D3(BJ)": 1.56}, "band_edges_from_the_vacuum_eV": {"r²SCAN+rVV10": {"highest_filled": -5.09, "lowest_empty": -3.89}, "HSE06-D3(BJ)": {"highest_filled": -5.27, "lowest_empty": -3.71}}, "dipole_e_Å": 0.45}, {"state": "the arriving gas", "is": "a molecule of SiH₂Br₂", "lengths_Å": {"Si295–Br296": 2.2}, "stiff_vibrations_per_cm": [2257, 2273], "bonded_neighbours_Å": {"Si295": "H298 1.47, H299 1.47, Br296 2.20, Br297 2.20", "Br296": "Si295 2.20"}, "loewdin_charges_e": {"Si295": 0.82, "Br296": -0.19, "mean of all atoms": 0.06}, "homo_lumo_gap_eV": {"r²SCAN+rVV10": 6.38, "HSE06-D3(BJ)": 7.02}}, {"state": "the path's start", "is": "a minimum", "energy_eV": -0.39, "lengths_Å": {"Si295–Si24": 3.44, "Br296–Si23": 2.59, "Si295–Br296": 2.3}, "stiff_vibrations_per_cm": [2248, 2324], "bonded_neighbours_Å": {"Si23": "Si55 2.36, Si54 2.38, Si27 2.50, Br296 2.59", "Si24": "Si55 2.42, Si56 2.44, Si28 2.58", "Si295": "H298 1.46, H299 1.47, Br297 2.21, Br296 2.30", "Br296": "Si295 2.30, Si23 2.59"}, "loewdin_charges_e": {"Si23": 0.22, "Si24": -0.22, "Si295": 0.77, "Br296": 0.0, "mean of all atoms": 0.04}, "gap_eV": {"r²SCAN+rVV10": 1.01, "HSE06-D3(BJ)": 1.39}, "dipole_e_Å": 0.67}, {"state": "the saddle", "is": "a saddle", "energy_eV": -0.38, "lengths_Å": {"Si295–Si24": 3.07, "Br296–Si23": 2.53, "Si295–Br296": 2.33}, "angles_deg": {"Br296–Si295–Si24": 92, "Si295–Br296–Si23": 102}, "imaginary_wavenumber_per_cm": 35, "stiff_vibrations_per_cm": [2191, 2308], "bonded_neighbours_Å": {"Si23": "Si55 2.36, Si54 2.38, Si27 2.50, Br296 2.53", "Si24": "Si55 2.41, Si56 2.45, Si28 2.56", "Si295": "H298 1.47, H299 1.47, Br297 2.25, Br296 2.33", "Br296": "Si295 2.33, Si23 2.53"}, "loewdin_charges_e": {"Si23": 0.22, "Si24": -0.19, "Si295": 0.72, "Br296": 0.01, "mean of all atoms": 0.04}, "gap_eV": {"r²SCAN+rVV10": 1.13, "HSE06-D3(BJ)": 1.52}, "dipole_e_Å": 0.44}, {"state": "the path's end", "is": "a minimum", "energy_eV": -2.69, "lengths_Å": {"Si295–Si24": 2.33, "Br296–Si23": 2.25, "Si295–Br296": 3.98}, "stiff_vibrations_per_cm": [2198, 2222], "bonded_neighbours_Å": {"Si23": "Br296 2.25, Si55 2.38, Si54 2.39, Si27 2.51", "Si24": "Si295 2.33, Si55 2.39, Si56 2.40, Si28 2.50", "Si295": "H299 1.48, H298 1.49, Br297 2.23, Si24 2.33", "Br296": "Si23 2.25"}, "loewdin_charges_e": {"Si23": 0.3, "Si24": 0.02, "Si295": 0.55, "Br296": -0.19, "mean of all atoms": 0.04}, "gap_eV": {"r²SCAN+rVV10": 1.42, "HSE06-D3(BJ)": 1.85}, "dipole_e_Å": 0.25}]}, "structures": {"about": "Positions in Å of the reacting groups and the atoms that hold them, with the vacuum along +z. The slab is periodic in its plane, so two bonded atoms may be printed a cell apart. The minima and saddles are r²SCAN+rVV10's.", "the path's start": "Si23 7.77 10.69 13.45; Si24 11.50 10.54 14.04; Si27 7.75 13.19 13.54; Si28 11.47 13.08 13.59; Si54 5.73 9.85 12.54; Si55 9.76 9.84 12.52; Si56 13.37 9.89 12.61; Si295 9.52 11.08 16.80; Br296 7.88 9.77 15.87; Br297 8.60 12.02 18.57; H298 10.58 10.17 17.23; H299 9.76 12.15 15.81", "the saddle": "Si23 7.77 10.68 13.47; Si24 11.46 10.57 14.00; Si27 7.76 13.18 13.55; Si28 11.47 13.10 13.57; Si54 5.74 9.85 12.56; Si55 9.74 9.85 12.47; Si56 13.37 9.88 12.62; Si295 9.88 10.91 16.62; Br296 8.06 9.71 15.79; Br297 9.02 11.71 18.54; H298 10.88 9.94 17.08; H299 9.97 12.15 15.81", "the path's end": "Si23 7.70 10.64 13.71; Si24 11.51 10.67 13.73; Si27 7.75 13.15 13.57; Si28 11.47 13.16 13.54; Si54 5.75 9.87 12.54; Si55 9.61 9.84 12.53; Si56 13.45 9.88 12.56; Si295 11.62 10.25 16.02; Br296 7.67 9.84 15.82; Br297 11.43 8.07 16.47; H298 12.95 10.68 16.51; H299 10.58 10.98 16.77"}, "notes_on_the_results": {"doubts": ["Another proposed path, which might be lower, came to nothing in DFT. The path has a hump, at which no saddle was found."]}, "run_times": ["relaxations with the learned potential PET-MAD and D3(BJ) (294 atoms): 71 s on 8 vCPUs (AMD EPYC).", "r²SCAN+rVV10 relaxation in our DFT code, with the learned potential PET-MAD choosing the steps, 6 runs (294 atoms): 147 to 1,146 s each on 16 vCPUs (AMD EPYC, Intel Xeon).", "a run of our DFT code that needed more memory, 9 runs (294 to 299 atoms): 165 to 494 s each on 16 vCPUs (AMD EPYC, Intel Xeon, Intel Xeon 6975P-C).", "r²SCAN+rVV10 single point in our DFT code, with a search for lower electronic states, 17 runs (294 to 299 atoms): 226 to 1,131 s each on 32 vCPUs (AMD EPYC, Intel Xeon).", "search for the step's paths with the learned potential PET-MAD and D3(BJ), 2 runs (299 atoms): 2,780 to 7,687 s each on 16 vCPUs (AMD EPYC).", "r²SCAN+rVV10 relaxation of a molecule in our DFT code, with the learned potential PET-MAD choosing the steps (5 atoms): 19 s on 8 vCPUs (AMD EPYC).", "r²SCAN+rVV10 single point of a molecule in our DFT code, with a search for lower electronic states (5 atoms): 18 s on 8 vCPUs (AMD EPYC).", "r²SCAN+rVV10 search for saddles and their ends in our DFT code, with the learned potential PET-MAD choosing the steps, 2 runs (299 atoms): 26,122 to 54,185 s each on 32 vCPUs (AMD EPYC, Intel Xeon).", "r²SCAN+rVV10 relaxation in our DFT code, with the learned potential PET-MAD choosing the steps, 8 runs (294 to 299 atoms): 265 to 2,629 s each on 32 vCPUs (AMD EPYC, Intel Xeon).", "search for the lowest product with the learned potential PET-MAD and D3(BJ) (299 atoms): 586 s on 16 vCPUs (Intel Xeon).", "rev-vdW-DF2 single point of a molecule in our DFT code, with a search for lower electronic states (5 atoms): 23 s on 8 vCPUs (Intel Xeon).", "RPBE single point of a molecule in our DFT code, with a search for lower electronic states (5 atoms): 11 s on 8 vCPUs (Intel Xeon).", "HSE06-D3(BJ) single point of a molecule in our DFT code, with a search for lower electronic states (5 atoms): 27 s on 8 vCPUs (Intel Xeon).", "ωB97M-V single point of a molecule in our DFT code, with a search for lower electronic states (5 atoms): 184 s on 8 vCPUs (Intel Xeon).", "rev-vdW-DF2 single point in our DFT code, with a search for lower electronic states, 4 runs (294 to 299 atoms): 153 to 321 s each on 32 vCPUs (AMD EPYC).", "RPBE single point in our DFT code, with a search for lower electronic states, 2 runs (294 to 299 atoms): 296 to 311 s each on 16 vCPUs (AMD EPYC, Intel Xeon 6975P-C).", "HSE06-D3(BJ) single point in our DFT code, with a search for lower electronic states, 2 runs (294 atoms): 47 to 51 s each on one H200.", "ωB97M-V single point in our DFT code, with a search for lower electronic states (294 atoms): 289 s on one H200.", "HSE06-D3(BJ) single point in our DFT code, with a search for lower electronic states, 2 runs (299 atoms): 50 s each on one H100.", "ωB97M-V single point in our DFT code, with a search for lower electronic states (299 atoms): 224 s on one H100.", "r²SCAN+rVV10 force constants by finite differences in our DFT code, 5 runs (294 to 299 atoms): 4,087 to 5,329 s each on 16 vCPUs (AMD EPYC, Intel Xeon).", "r²SCAN+rVV10 force constants by finite differences in our DFT code (5 atoms): 123 s on 8 vCPUs (Intel Xeon).", "RPBE single point in our DFT code, with a search for lower electronic states, 2 runs (294 to 299 atoms): 213 to 225 s each on 32 vCPUs (AMD EPYC).", "r²SCAN+rVV10 force constants by finite differences in our DFT code, 2 runs (294 to 299 atoms): 4,057 to 15,716 s each on 32 vCPUs (AMD EPYC).", "rev-vdW-DF2 single points on 3 structures in our DFT code, with a search for lower electronic states (299 atoms): 604 s on 32 vCPUs (Intel Xeon).", "RPBE single points on 3 structures in our DFT code, with a search for lower electronic states (299 atoms): 1,453 s on 16 vCPUs (Intel Xeon).", "HSE06-D3(BJ) single points on 3 structures in our DFT code, with a search for lower electronic states (299 atoms): 147 s on one H100."]}